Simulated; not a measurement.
{"formula": "C18H8Cl4O2", "space_group": "C2/c", "property": "spin–orbit splittings at the band edges", "method": {"name": "r²SCAN with spin–orbit coupling", "program": "dft", "known_error": "In our tests on 11 semiconductors with no atom heavier than tellurium, r²SCAN's split-off energies were typically 5% under the measured ones (in Carrier and Wei, arXiv:cond-mat/0403409), while its gaps are usually too narrow, and its spin splittings have had only one test against measurement (Sakano et al., arXiv:1205.3005)."}, "notes": ["The bands, and so the gap, were made self-consistent with spin–orbit coupling, with no atom moved.", "The crystal has an inversion, which with time reversal keeps every level twofold, so no band's spins are split.", "Coordinates of k are in the reciprocal axes of the conventional cell.", "The remaining notes are on the crystal's structure and ground state.", "In a crystal of molecules, the gap in r²SCAN+rVV10 was typically 35 to 45% narrower than by G₀W₀ in our tests."], "structure": {"cell": {"a": 15.648, "b": 8.637, "c": 13.162, "beta": 120.66}, "sites": [["C", "8f", 0.0451, 0.0752, 0.3472], ["C", "8f", 0.0705, 0.059, 0.2474], ["C", "8f", 0.0738, 0.3131, 0.4821], ["C", "8f", 0.0816, 0.2357, 0.395], ["C", "8f", 0.115, 0.4606, 0.5144], ["C", "8f", 0.1297, 0.3054, 0.3417], ["C", "8f", 0.1312, 0.2026, 0.2545], ["C", "8f", 0.1615, 0.469, 0.9596], ["C", "8f", 0.1695, 0.4539, 0.3724], ["H", "8f", 0.0381, 0.2595, 0.5253], ["H", "8f", 0.112, 0.4772, 0.0841], ["H", "8f", 0.1924, 0.3541, 0.9871], ["H", "8f", 0.207, 0.5051, 0.3304], ["O", "8f", 0.1698, 0.2237, 0.1959], ["Cl", "8f", 0.0918, 0.0622, 0.962], ["Cl", "8f", 0.1293, 0.1107, 0.7441]], "relaxed_in": "r²SCAN+rVV10", "starting_structure": "a measured one from the Crystallography Open Database"}, "values": {"r²SCAN_gap_without_the_coupling_eV": 2.58, "r²SCAN_gap_with_the_coupling_eV": 2.58, "valence_top_at": "near k = (1, 0.25, −0.04)", "conduction_bottom_at": "Γ", "valence_spin_splitting_meV": 0, "valence_spin_splitting_coefficient_α_eV_Å": 0, "conduction_spin_splitting_meV": 0, "conduction_spin_splitting_coefficient_α_eV_Å": 0}, "ground_state": {"method": "r²SCAN+rVV10", "program": "dft", "energy_above_hull_meV_per_atom": 300, "magnetic_order": "none"}, "notes_on_the_results": {"notes": ["Without the coupling, neither edge is a threefold level that lies clear of the other bands, so no split-off energy is given.", "The remaining notes are on the crystal's structure and ground state.", "Its volume ends 5% smaller than in the measured structure from which it began. The calculation leaves out thermal and zero-point expansion."]}, "run_times": {"this_property": ["r²SCAN single point, 2 runs (64 atoms): 10 s (60 k-points) and 12 s (12 k-points) on 16 vCPUs.", "r²SCAN single point with band energies, 2 runs (64 atoms, 12 k-points): 29 s (bands at 29 k-points) and 36 s (bands at 52 k-points) on 16 vCPUs (Intel Xeon).", "r²SCAN+SOC single point with band energies (64 atoms, 12 k-points, with a search for the band edges over many further k-points): 52 s on 16 vCPUs (Intel Xeon).", "Together these used 37 vCPU-minutes."]}}